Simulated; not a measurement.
{"formula": "Ta2NiS5", "space_group": "Cmcm", "property": "each d shell's own U and V, and the gap and moments with them", "method": {"name": "linear response for U and V, starting from the crystal as relaxed in r²SCAN+rVV10", "program": "dft", "settings": {"element": "Ta"}, "run_in": "PBEsol+U+V", "as_run": ["The DFT code calculated U and V by linear response in PBEsol, without spin and with no atom moved, and repeated that until they were self-consistent."], "in_general": "U, the repulsion within a d shell, and V, that with the ligands' p shells, come from their occupations' response to shifted levels, self-consistently in PBEsol, on the ground state's structure and magnetic order. A U belongs to its functional and orbitals, here the 2+ ions'. Gaps missed measured ones by 0.7 eV on average. A 3d oxide's valence top can be falsely O p, as in LiCoO₂. The DFT code calculates the states, their responses and each U and V. Our own scripts take means, gaps and orbitals' shares from its outputs, and the middle of any V that it gives only as a range."}, "notes": ["The DFT code calculated U and V by linear response in PBEsol, without spin and with no atom moved, and repeated that until they were self-consistent."], "values": {"mean_U_by_linear_response_in_eV": null, "mean_V_to_the_ligands_by_linear_response_in_eV": null, "band_gap_by_PBEsol+U+V_in_eV": null, "largest_moment_of_an_atom_by_PBEsol+U+V_in_μB": null, "d_share_of_the_valence-band_top_by_PBEsol+U+V_in_%": null}, "structure": {"cell": {"a": 3.415, "b": 12.221, "c": 15.107}, "sites": [["Ni", "4c", 0, 0.2003, 0.25], ["Ta", "8f", 0, 0.2777, 0.6092], ["S", "4c", 0, 0.8196, 0.25], ["S", "8f", 0, 0.0862, 0.1368], ["S", "8f", 0, 0.3512, 0.0493]], "relaxed_in": "r²SCAN+rVV10", "starting_structure": "a calculated one from the Materials Project"}, "notes_on_the_results": {"notes": ["Warning: U and V are not settled, since one of them lies far outside its usual range, as happens in a state that is nearly unstable. So the values below may be far off, and don't count as results.", "U: Ni 11.14 and Ta 3.17 eV. V: Ni–S 0.45 eV at 2.21 Å and 0.35 eV at 2.25 Å; Ta–S 0.46 eV at 2.42 Å and 0.47 eV at 2.56 Å, with 0.42 to 0.46 eV at lengths between.", "Raising the d levels of one Ta atom drives electrons out of its shell at 0.681 per eV with the potential held, and at 0.226 once the other electrons have responded. U is roughly the difference of those two rates' reciprocals.", "Occupations of the natural d orbitals, out of 1: Ta, 3.28 electrons, 0.41, 0.38, 0.35, 0.27, 0.22 of each spin; Ni, 9.06 electrons, 0.95, 0.93 × 2, 0.86 × 2 of each spin.", "Band gap: U and V give 0.38 eV, the same U alone gives 0.23 eV, and plain PBEsol gives none.", "Within 0.3 eV of the k-mesh's band edges, the valence band is 64% S p, 17% Ni d and 17% Ta d, and the conduction band 71% Ta d, 17% S p and 3% Ni d. Here d is counted on the 2+ ions' orbitals."]}, "run_times": {"this_calculation": ["PBEsol+U+V self-consistent Hubbard parameters by DFPT with ground states and bands (16 atoms, 12 k-points, 12-point q-mesh): 5.8 min on 32 vCPUs (AMD EPYC)."]}}